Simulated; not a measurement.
{"material": "amorphous Si₆₀Ba₂₉Zr₁₁ oxynitride with 19% N", "family": "silicate glasses and oxynitrides", "design": {"base": "Si", "second": "Ba", "second_percent": 29, "third": "Zr", "third_percent": 11, "fourth": null, "fourth_percent": 0, "nitrogen": 19}, "nominal_atomic_percent": {"Ba": 11.32, "N": 11.58, "O": 49.38, "Si": 23.42, "Zr": 4.29}, "method": "One cell of this glass, which learned potentials quenched from the melt and DFT then relaxed. One cell's values scatter about the glass's. Springs kept the hot anions from pairing. So fast a quench leaves more disorder than a real glass has, and the composition may really crystallise or unmix. VASP then calculated the cells in r²SCAN+rVV10 at one k-point, without spin. A cell counts as relaxed if no force is over 0.15 eV/Å. A learned potential proposes how the ions follow a strain or a field, and directions in which it slides are pinned. That can leave one cell's modulus a fifth too high. The moduli are Voigt's averages, an upper bound. Neighbours are counted within 1.32 times the cation's usual distance to its three nearest anions, and their means are over the cations. The mean bond length averages each kind of bond's median. The formation energy is from the elements' crystals and molecules, whose runs had their own cutoff and k-meshes, with no correction. The electrons' responses are plain r²SCAN's. The spectrum is of independent electrons on a finer mesh, with the empty bands raised by HSE06's shift. Tauc's line is fitted where α is 30,000 to 200,000 per cm, and no gap is given where it ends well below the cells' lowest transitions. The index is at 633 nm, from ε∞ in a finite field, with that spectrum's dispersion.", "check_against_measurements": {"summary": "Against measurements on dense films and bulk glasses of oxides and oxynitrides, this method's mean error, and its root-mean-square error in a change, were: density 1% low and 5% (45 cases); Young's modulus 18% low and 21% (29 cases); index 1% high and 3% (34 cases); dielectric constant κ 3% low and 37% (76 cases); Tauc gap 13% low and 23% (31 cases, and 1 with no value). Over amorphous materials of all sorts, they were 1% high and 2% for 50 bond lengths, and 1% high and 13% for 53 coordination numbers. No formation energy or thermal conductivity was compared.", "properties": {"density": {"bar": "met", "least_change_taken_as_resolved": "12%"}, "Young's modulus": {"bar": "missed, with an error in a change of 21% (23% among films), against a bar of 11% and 64% for predicting no change", "least_change_taken_as_resolved": "26%"}, "refractive index": {"bar": "missed, with an error in a change of 4.1% among films, against a bar of 3.5% and 19% for predicting no change", "least_change_taken_as_resolved": "7%"}, "dielectric constant κ": {"bar": "missed, with an error in a change of 37% (45% among films), against a bar of 15% and 90% for predicting no change", "least_change_taken_as_resolved": "57%"}, "Tauc gap": {"bar": "missed, with an error in a change of 23%, against a bar of 9% and 39% for predicting no change", "least_change_taken_as_resolved": "26%"}, "mean bond length": {"bar": "missed, with an error in a change of 2.7% among films, against a bar of 2% and 22% for predicting no change", "least_change_taken_as_resolved": "4%"}, "mean coordination number": {"bar": "missed, with an error in a change of 13% (15% among films), against a bar of 10% and 69% for predicting no change", "least_change_taken_as_resolved": "17%"}}}, "atoms_in_the_cell": {"Ba": 12, "N": 12, "O": 50, "Si": 24, "Zr": 4}, "density_g_per_cm3": 4.168, "youngs_modulus_gpa": 86.895, "mean_coordination": 5.725, "mean_bond_length_angstrom": 2.306, "formation_energy_ev_per_atom": -2.821, "static_dielectric_constant": 10.867, "refractive_index": 1.796, "tauc_gap_ev": 4.871, "bulk_modulus_gpa": 70.95, "shear_modulus_gpa": 33.528, "electronic_dielectric_constant": 3.153, "hse06_gap_between_levels_at_gamma_ev": 4.938, "failures": [], "structure_from_the_learned_potential": {"cubic_cell_side_angstrom": 11.369, "positions_angstrom": {"Ba": [[1.778, 6.236, 7.532], [8.942, 3.742, 5.092], [9.898, 7.787, 10.956], [10.484, 3.552, 10.59], [5.265, 0.34, 6.541], [6.971, 10.32, 2.913], [10.912, 9.813, 4.644], [8.226, 11.075, 10.519], [4.813, 4.401, 5.271], [7.083, 5.73, 1.066], [3.072, 9.521, 10.188], [3.98, 8.11, 3.299]], "N": [[7.934, 3.09, 0.298], [6.657, 5.829, 8.343], [3.07, 3.312, 0.791], [10.919, 9.978, 9.843], [8.53, 7.898, 5.82], [2.581, 4.529, 3.446], [3.099, 0.741, 1.983], [5.121, 4.386, 2.392], [5.832, 8.741, 6.558], [10.501, 7.776, 8.161], [5.473, 1.933, 0.855], [5.509, 4.09, 10.372]], "O": [[7.61, 1.942, 6.513], [1.12, 0.774, 9.36], [4.039, 7.77, 8.139], [1.616, 3.952, 5.873], [4.519, 10.755, 3.989], [2.144, 6.277, 10.196], [7.82, 10.542, 5.988], [6.653, 1.77, 9.594], [5.128, 1.856, 3.525], [5.7, 7.216, 10.767], [7.292, 5.536, 4.813], [7.349, 2.834, 2.852], [1.713, 9.76, 2.597], [3.42, 1.257, 10.478], [9.228, 5.646, 7.228], [8.866, 5.719, 9.984], [3.045, 5.801, 1.074], [4.007, 4.894, 8.43], [9.834, 0.892, 4.435], [6.001, 3.258, 7.736], [11.286, 4.981, 4.017], [9.357, 6.683, 3.582], [1.293, 10.996, 0.306], [2.802, 1.902, 7.746], [10.358, 10.335, 7.15], [0.202, 5.677, 0.591], [7.511, 8.789, 0.555], [1.927, 3.346, 9.67], [4.905, 9.136, 1.173], [10.942, 1.897, 6.692], [1.299, 9.181, 7.862], [10.987, 6.959, 5.651], [8.24, 0.609, 1.615], [1.535, 7.938, 0.821], [0.647, 7.482, 3.326], [7.759, 8.868, 8.224], [0.317, 0.501, 2.614], [4.033, 6.73, 5.66], [10.585, 9.087, 1.846], [5.759, 9.571, 10.03], [1.446, 11.092, 6.057], [8.419, 3.655, 8.513], [3.01, 1.46, 4.79], [0.506, 2.566, 4.089], [3.44, 10.676, 7.929], [3.075, 9.018, 5.951], [8.698, 1.154, 8.466], [6.899, 7.806, 3.496], [9.874, 2.58, 2.341], [10.484, 1.062, 11.075]], "Si": [[0.669, 8.569, 2.053], [8.269, 5.296, 8.566], [9.756, 7.157, 6.832], [1.621, 11.267, 1.86], [1.607, 6.348, 0.37], [3.741, 1.777, 0.666], [5.762, 2.83, 2.361], [10.896, 6.531, 4.064], [8.369, 2.19, 1.664], [3.438, 4.42, 2.047], [2.325, 10.091, 6.965], [4.314, 8.048, 6.528], [5.581, 4.535, 8.694], [2.356, 1.817, 9.306], [7.498, 9.059, 6.603], [0.148, 0.031, 10.483], [7.468, 2.348, 8.168], [10.762, 1.622, 3.323], [11.04, 9.355, 8.293], [7.874, 6.98, 4.449], [1.274, 4.063, 4.272], [5.975, 8.712, 0.062], [6.422, 2.729, 10.943], [3.866, 0.792, 3.583]], "Zr": [[1.505, 1.825, 6.199], [3.393, 4.568, 10.45], [6.04, 7.86, 8.746], [9.342, 0.656, 6.68]]}}, "structure_relaxed_by_dft": {"cubic_cell_side_angstrom": 11.334, "positions_angstrom": {"Ba": [[1.787, 6.217, 7.479], [8.911, 3.733, 5.101], [9.853, 7.772, 10.931], [10.468, 3.527, 10.499], [5.253, 0.378, 6.531], [6.904, 10.289, 2.927], [10.74, 9.779, 4.573], [8.193, 11.058, 10.523], [4.785, 4.337, 5.277], [7.11, 5.708, 1.041], [3.039, 9.475, 10.133], [3.946, 8.031, 3.289]], "N": [[7.931, 3.032, 0.266], [6.644, 5.831, 8.319], [3.064, 3.31, 0.787], [10.901, 9.944, 9.822], [8.497, 7.863, 5.791], [2.591, 4.524, 3.443], [3.093, 0.754, 2.001], [5.119, 4.388, 2.375], [5.813, 8.743, 6.535], [10.459, 7.747, 8.141], [5.468, 1.923, 0.861], [5.498, 4.071, 10.339]], "O": [[7.581, 1.923, 6.498], [1.111, 0.786, 9.326], [4.029, 7.748, 8.105], [1.613, 3.941, 5.865], [4.501, 10.719, 4.009], [2.113, 6.273, 10.154], [7.831, 10.509, 5.916], [6.603, 1.744, 9.547], [5.15, 1.85, 3.524], [5.636, 7.182, 10.751], [7.242, 5.498, 4.816], [7.36, 2.859, 2.827], [1.711, 9.723, 2.603], [3.417, 1.246, 10.45], [9.213, 5.616, 7.206], [8.849, 5.698, 9.968], [3.019, 5.804, 1.079], [3.996, 4.9, 8.412], [9.804, 0.925, 4.432], [5.98, 3.26, 7.705], [11.247, 4.938, 3.991], [9.308, 6.627, 3.564], [1.307, 10.971, 0.307], [2.827, 1.897, 7.723], [10.327, 10.301, 7.128], [0.181, 5.651, 0.606], [7.479, 8.739, 0.564], [1.931, 3.342, 9.645], [4.875, 9.133, 1.192], [10.905, 1.931, 6.703], [1.295, 9.144, 7.827], [10.949, 6.929, 5.616], [8.255, 0.593, 1.665], [1.495, 7.932, 0.79], [0.641, 7.438, 3.296], [7.737, 8.871, 8.192], [0.309, 0.481, 2.61], [4.048, 6.688, 5.636], [10.535, 9.069, 1.863], [5.733, 9.545, 10.011], [1.407, 11.055, 5.997], [8.389, 3.647, 8.498], [3.038, 1.489, 4.809], [0.545, 2.539, 4.077], [3.421, 10.641, 7.865], [3.046, 8.959, 5.903], [8.681, 1.155, 8.46], [6.852, 7.767, 3.477], [9.881, 2.594, 2.316], [10.453, 1.062, 11.068]], "Si": [[0.662, 8.549, 2.051], [8.248, 5.29, 8.541], [9.731, 7.133, 6.803], [1.629, 11.228, 1.865], [1.581, 6.335, 0.367], [3.737, 1.77, 0.675], [5.765, 2.834, 2.354], [10.855, 6.487, 4.035], [8.375, 2.179, 1.657], [3.438, 4.416, 2.041], [2.302, 10.05, 6.9], [4.309, 8.024, 6.491], [5.571, 4.538, 8.671], [2.365, 1.809, 9.279], [7.479, 9.043, 6.562], [0.155, 0.033, 10.461], [7.44, 2.34, 8.15], [10.745, 1.626, 3.309], [11.009, 9.323, 8.269], [7.826, 6.941, 4.436], [1.282, 4.044, 4.26], [5.935, 8.676, 0.08], [6.401, 2.707, 10.901], [3.869, 0.8, 3.59]], "Zr": [[1.503, 1.817, 6.196], [3.38, 4.576, 10.423], [6.019, 7.866, 8.714], [9.323, 0.658, 6.669]]}}, "run_times": ["melt and quench on the learned potential PET-MAD-S 1.6 (with VASP's single points, to correct its pressure), 6 runs (95 to 103 atoms): 4,724 to 6,907 s each on 4 vCPUs (AMD EPYC, Intel Xeon).", "r²SCAN+rVV10 relaxation in VASP, 6 runs (95 to 103 atoms): 410 to 2,878 s each on 16 vCPUs (AMD EPYC, Intel Xeon).", "r²SCAN response to a field in VASP, 4 runs (102 to 103 atoms): 1,005 to 2,464 s each on 16 vCPUs (AMD EPYC, Intel Xeon).", "r²SCAN+rVV10 force constants in VASP, 4 runs (102 to 103 atoms): 702 to 924 s each on 16 vCPUs (AMD EPYC, Intel Xeon).", "r²SCAN+rVV10 elastic constants in VASP, 6 runs (95 to 103 atoms): 782 to 2,237 s each on 16 vCPUs (AMD EPYC, Intel Xeon).", "HSE06 levels in VASP, 4 runs (102 to 103 atoms): 193 to 330 s each on 16 vCPUs (AMD EPYC, Intel Xeon).", "r²SCAN optical spectrum in VASP, 4 runs (102 to 103 atoms): 527 to 1,140 s each on 16 vCPUs (AMD EPYC, Intel Xeon).", "r²SCAN response to a field in VASP (again, by damped steps, as the Born charges had missed their sum rule) (103 atoms): 3,189 s on 16 vCPUs (AMD EPYC)."]}